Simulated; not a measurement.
{"formula": "DyFe2Si2", "space_group": "I4/mmm", "property": "electric field gradients and quadrupole couplings", "method": {"name": "r²SCAN", "program": "our DFT code", "known_error": "In our tests on 74 crystals, none a known magnet or with a U, 83 quadrupole couplings lay typically 10% from the measured ones, but small ones can be far off, and in four salts with nearly degenerate d orbitals Fe's Mössbauer splittings were mostly 1.6 to 3 times too large."}, "notes": ["The gradients are for atoms at rest. Vzz is the tensor's principal value of largest size.", "The gradients are those of the magnetic state, whose order, uneven filling of the orbitals or slight distortion can give a site a gradient or an asymmetry that the structure's symmetry forbids. Where it makes a site's atoms differ, the largest is given.", "In our tests on five metals of lanthanides with 4f in the core, each relaxed in both codes, our DFT code's and VASP's gradients at atoms other than the lanthanide and Pt differed by up to a quarter, and small ones and their asymmetries by more.", "The remaining notes are on the crystal's structure and ground state.", "Dy is calculated as trivalent, with its 4f electrons held in the core, so their moment and levels are left out. Its PAW file is pslibrary's, regenerated with an added f projector that was set by agreement with VASP.", "r²SCAN can give a metal moments that are too large, or that the real one lacks, and can choose the wrong order."], "caution": "Some of these results are doubtful; see the notes after them.", "structure": {"cell": {"a": 3.855, "c": 10.438}, "sites": [["Dy", "2a", 0, 0, 0], ["Fe", "4d", 0, 0.5, 0.25], ["Si", "4e", 0, 0, 0.3859]], "relaxed_in": "r²SCAN", "starting_structure": "a calculated one from the Materials Project"}, "values": {"sites": {"Dy": {"Vzz_1e21_V_per_m2": null}, "Fe": {"Vzz_1e21_V_per_m2": -0.98, "asymmetry": 0.0, "Vzz_axis": "along c"}, "Si": {"Vzz_1e21_V_per_m2": 1.45, "asymmetry": 0.0}}}, "ground_state": {"method": "r²SCAN", "program": "our DFT code", "energy_above_hull_meV_per_atom": 0, "magnetic_order_without_4f_moments": "ferromagnetic"}, "notes_on_the_results": {"notes": ["In 10²¹ V/m², Vzz comes out as −2.46 (asymmetry 0.00) at Dy. That isn't given as a value, since the 4f electrons are frozen as a round shell, which leaves out their own gradient.", "By Löwdin's projections, Fe's d orbitals hold 6.76 electrons, and dxy + dx²−y² − (dxz + dyz)/2 − dz² is −0.08, with z along the axis of Vzz. These counts move charge from anions to cations, so they compare only between sites with like neighbours, and to about 0.03 electron. A positive imbalance makes Vzz more positive, but uneven p orbitals, which aren't counted, often outweigh it.", "At Si, a coarser mesh of k-points may change the gradient by up to a quarter, or by 0.04 × 10²¹ V/m² where it is small."]}, "run_times": {"this_property": ["Our DFT code, r²SCAN single point with electric field gradients (5 atoms, 5,400 k-points, spin-polarised): 26 s on 16 vCPUs (AMD EPYC).", "Our DFT code, r²SCAN single point with electric field gradients (5 atoms, 2,304 k-points, spin-polarised): 43 s on 4 vCPUs (AMD EPYC).", "Our DFT code, r²SCAN single point (5 atoms, 1,125 k-points, spin-polarised): 27 s on 4 vCPUs (AMD EPYC).", "Together these used 12 vCPU-minutes."]}}